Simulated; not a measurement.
{"formula": "Pb2Mg(BO3)2", "space_group": "C2/m", "property": "spin–orbit splittings at the band edges", "method": {"name": "r²SCAN with spin–orbit coupling", "program": "dft", "known_error": "In our tests on 11 semiconductors with no atom heavier than tellurium, r²SCAN's split-off energies were typically 5% under the measured ones (in Carrier and Wei, arXiv:cond-mat/0403409), while its gaps are usually too narrow, and its spin splittings have had only one test against measurement (Sakano et al., arXiv:1205.3005)."}, "notes": ["The bands, and so the gap, were made self-consistent with spin–orbit coupling, with no atom moved.", "The crystal has an inversion, which with time reversal keeps every level twofold, so no band's spins are split.", "Coordinates of k are in the reciprocal axes of the conventional cell.", "The remaining notes are on the crystal's structure and ground state.", "The gap in r²SCAN is typically 20 to 30% too narrow, by our tests.", "With spin–orbit coupling a gap in r²SCAN is usually too narrow, so it needn't be nearer the real one than the gap without."], "values": {"r²SCAN_gap_without_the_coupling_eV": 3.12, "r²SCAN_gap_with_the_coupling_eV": 2.78, "valence_top_at": "zone-boundary point k = (1, 0, −0.5)", "conduction_bottom_at": "zone-boundary point k = (1, 0, 0)", "valence_spin_splitting_meV": 0, "valence_spin_splitting_coefficient_α_eV_Å": 0, "conduction_spin_splitting_meV": 0, "conduction_spin_splitting_coefficient_α_eV_Å": 0}, "structure": {"cell": {"a": 9.12, "b": 5.193, "c": 6.141, "beta": 116.42}, "sites": [["Pb", "4i", 0.2076, 0, 0.6861], ["Mg", "2a", 0, 0, 0], ["B", "4i", 0.4299, 0, 0.2227], ["O", "4i", 0.2635, 0, 0.1513], ["O", "8j", 0.013, 0.2702, 0.254]], "relaxed_in": "r²SCAN", "starting_structure": "a calculated one, made by putting other elements into a structure from the Materials Project or the Crystallography Open Database and relaxing it with the learned potential PET-OMat"}, "ground_state": {"method": "r²SCAN", "program": "dft", "energy_above_hull_meV_per_atom": 30, "magnetic_order": "none"}, "notes_on_the_results": {"notes": ["Without the coupling, neither edge is a threefold level that lies clear of the other bands, so no split-off energy is given."]}, "run_times": {"this_property": ["r²SCAN+SOC single point with band energies (11 atoms, 72 k-points, with a search for the band edges over many further k-points): 10 s on 16 vCPUs (Intel Xeon)."]}}